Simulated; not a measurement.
{"formula": "Co5Ni5Pt2", "space_group": "C2/m", "property": "electric field gradients and quadrupole couplings", "method": {"name": "r²SCAN", "program": "our DFT code", "known_error": "These runs use our DFT code's usual PAW data, as the ground state did."}, "notes": ["The gradients are for atoms at rest. Vzz is the tensor's principal value of largest size. A coupling is the size of eQVzz/h, for the isotope's tabulated quadrupole moment Q (Stone, IAEA, INDC(NDS)-0833, 2021). A site's number counts its element's sites in the structure's order.", "Spin–orbit coupling is left out, which can move the gradients at and beside Pt. In our tests it moved some heavy elements' by next to nothing, and Bi's in Bi₂Se₃ by over half.", "We haven't compared a gradient at Pt with measurement, so the known error doesn't cover it.", "The gradients are those of the magnetic state, whose order, uneven filling of the orbitals or slight distortion can give a site a gradient or an asymmetry that the structure's symmetry forbids. Where it makes a site's atoms differ, the largest is given. An NQR line leaves out the hyperfine field of that order, which would split it.", "The remaining notes are on the crystal's structure and ground state.", "r²SCAN puts the magnetic metals Cr, Fe and Co too low in energy beside many of their compounds, so one that has been made can seem unstable, most of all where that element is among its competing phases.", "r²SCAN can give a metal moments that are too large, or that the real one lacks, and can choose the wrong order."], "caution": "Some of these results are doubtful; see the notes after them.", "values": {"sites": {"Co1": {"Vzz_1e21_V_per_m2": -2.64, "asymmetry": 0.79, "isotope": "59Co", "quadrupole_coupling_size_MHz": 26.8, "highest_NQR_line_MHz": 5.36}, "Co2": {"Vzz_1e21_V_per_m2": 2.93, "asymmetry": 0.35, "isotope": "59Co", "quadrupole_coupling_size_MHz": 29.8, "highest_NQR_line_MHz": 6.3}, "Co3": {"Vzz_1e21_V_per_m2": -2.24, "asymmetry": 0.29, "isotope": "59Co", "quadrupole_coupling_size_MHz": 22.7, "highest_NQR_line_MHz": 4.82}, "Ni1": {"Vzz_1e21_V_per_m2": -2.11, "asymmetry": 0.5, "isotope": "61Ni", "quadrupole_coupling_size_MHz": 8.27, "highest_NQR_line_MHz": 4.3}, "Ni2": {"Vzz_1e21_V_per_m2": 0.62, "asymmetry": 0.31, "isotope": "61Ni", "quadrupole_coupling_size_MHz": 2.43, "highest_NQR_line_MHz": 1.23}, "Ni3": {"Vzz_1e21_V_per_m2": -1.37, "asymmetry": 0.99, "isotope": "61Ni", "quadrupole_coupling_size_MHz": 5.38, "highest_NQR_line_MHz": 3.1}, "Pt": {"Vzz_1e21_V_per_m2": 5.61, "asymmetry": 0.08, "Vzz_axis": "at 89° to its shortest bond (to Ni)"}}}, "structure": {"cell": {"a": 10.664, "b": 3.651, "c": 7.974, "beta": 116.76}, "sites": [["Co", "2a", 0, 0, 0], ["Co", "4i", 0.0897, 0, 0.7642], ["Co", "4i", 0.2517, 0, 0.238], ["Ni", "2d", 0, 0.5, 0.5], ["Ni", "4i", 0.3329, 0, -0.0014], ["Ni", "4i", 0.4224, 0, 0.7633], ["Pt", "4i", 0.1601, 0, 0.5007]], "relaxed_in": "r²SCAN", "starting_structure": "a calculated one from the Alexandria database"}, "ground_state": {"method": "r²SCAN", "program": "our DFT code", "energy_above_hull_meV_per_atom": 40, "magnetic_order": "ferromagnetic"}, "notes_on_the_results": {"notes": ["By Löwdin's projections in our DFT code, Pt's d orbitals hold 9.05 electrons, and dxy + dx²−y² − (dxz + dyz)/2 − dz² is −0.01, with z along the axis of Vzz. These counts move charge from anions to cations, so they compare only between sites with like neighbours, and to about 0.03 electron. A positive imbalance makes Vzz more positive, but uneven p orbitals, which aren't counted, often outweigh it.", "The gradient at Pt is what is left of large parts that cancel.", "The gradient at Ni1, Ni2 and Ni3 is less sure than the known error says. In our repeats of gradients over 0.3 × 10²¹ V/m² that passed our other checks, our DFT code's and VASP's sizes differed by over a quarter at 17 of 48 sites of Ni, against 4% of the sites of most other elements.", "At Co1, Co2, Co3, Ni1, Ni2 and Ni3, a coarser mesh of k-points may change the gradient by up to a quarter, or by 0.04 × 10²¹ V/m² where it is small.", "Where the asymmetry is near 1, Vzz's sign and axis say little."]}, "run_times": {"this_property": ["Our DFT code, r²SCAN single point with electric field gradients (12 atoms, 1,470 k-points, spin-polarised): 14 min on 16 vCPUs (Intel Xeon).", "Our DFT code, r²SCAN single point with electric field gradients on a coarser k-mesh as a check (12 atoms, 735 k-points, spin-polarised): 81 s on 16 vCPUs (Intel Xeon).", "Our DFT code, r²SCAN single point (12 atoms, 735 k-points, spin-polarised): 3.4 min on 16 vCPUs (Intel Xeon).", "Together these used 5.0 vCPU-hours."]}}